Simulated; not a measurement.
{"property": "hyperfine couplings of a paramagnetic defect, as ESR and ENDOR would see them", "host": "zinc-blende GaAs", "formula": "GaAs", "defect": "As on a site of Ga next to Cu on a site of Ga", "symbol": "As_Ga–Cu_Ga", "charge": -1, "spin_S": "1/2", "method": "HSE06 in the plane-wave PAW program VASP 6.6.1 (a patched build), in a supercell at a fixed spin. The starting structure and the spin came from an earlier search over sites, shapes and spins, in r²SCAN and HSE06 in our DFT code.", "no_result": "Its calculation didn't finish. So it has no couplings here, which says nothing of the real defect's.", "run_times": ["an HSE06 relaxation and hyperfine couplings in VASP, with no result as it passed its time limit: 60,004 s on 32 vCPUs (AMD EPYC)."]}